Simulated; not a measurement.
{"formula": "C15H23NO", "space_group": "C2", "property": "refractive index and optical absorption", "method": {"name": "r²SCAN+rVV10 by independent particles, moved to HSE06's gap, without excitons, local fields, phonons or spin–orbit coupling", "program": "dft", "known_error": "In our tests on three crystals of molecules or rare-gas atoms the refractive index was 6 to 9% too high, partly because their relaxed cells are denser than the measured ones."}, "notes": ["Local fields, which are strong in a molecule or a molecular ion, would lower the index most along its bonds, and can halve the birefringence, though they hardly changed a carbonate's.", "The onsets rest on HSE06's gap, which is too narrow in such crystals, and leave out excitons, which lower a real edge and so take back much of that error, or reverse it. In our two tests, that gap lay 0.3 and 0.4 eV above the measured edge of absorption.", "The remaining notes are on the crystal's structure and ground state.", "In a crystal of molecules, the gap in r²SCAN+rVV10 was typically 35 to 45% narrower than by G₀W₀ in our tests."], "structure": {"cell": {"a": 15.991, "b": 5.78, "c": 14.488, "beta": 95.82}, "sites": [["C", "4c", 0.0288, -0.0047, 0.2134], ["C", "4c", 0.065, 0.0478, 0.3847], ["C", "4c", 0.0784, 0.3778, 0.2758], ["C", "4c", 0.0871, 0.1159, 0.2884], ["C", "4c", 0.1022, 0.4572, 0.9253], ["C", "4c", 0.1091, 0.6279, 0.5954], ["C", "4c", 0.1323, 0.2437, 0.9584], ["C", "4c", 0.1472, 0.5849, 0.8658], ["C", "4c", 0.176, 0.2517, 0.6483], ["C", "4c", 0.1906, 0.4916, 0.6108], ["C", "4c", 0.2077, 0.1591, 0.9316], ["C", "4c", 0.2224, 0.5, 0.838], ["C", "4c", 0.2307, 0.1395, 0.2258], ["C", "4c", 0.2523, 0.2867, 0.8717], ["C", "4c", 0.2447, 0.1338, 0.3297], ["H", "4c", 0.0004, 0.0958, 0.3937], ["H", "4c", 0.0358, 0.0555, 0.7851], ["H", "4c", 0.0143, 0.4279, 0.2867], ["H", "4c", 0.0308, 0.8083, 0.2235], ["H", "4c", 0.0432, 0.5245, 0.9449], ["H", "4c", 0.0478, 0.034, 0.1447], ["H", "4c", 0.0719, 0.8611, 0.3947], ["H", "4c", 0.0609, 0.5259, 0.5551], ["H", "4c", 0.0867, 0.6744, 0.6616], ["H", "4c", 0.1069, 0.1358, 0.4378], ["H", "4c", 0.0973, 0.1428, 0.0046], ["H", "4c", 0.0887, 0.4309, 0.2054], ["H", "4c", 0.121, 0.4753, 0.3252], ["H", "4c", 0.1187, 0.787, 0.5573], ["H", "4c", 0.1239, 0.7518, 0.8405], ["H", "4c", 0.1408, 0.2587, 0.7088], ["H", "4c", 0.14, 0.1512, 0.5943], ["H", "4c", 0.1893, 0.7218, 0.1505], ["H", "4c", 0.2317, -0.006, 0.9578], ["H", "4c", 0.2134, 0.3111, 0.1989], ["H", "4c", 0.2336, 0.2992, 0.3623], ["H", "4c", 0.2357, 0.1652, 0.6684], ["H", "4c", 0.2507, 0.822, 0.4821], ["O", "4c", 0.2212, 0.4704, 0.5202], ["N", "4c", 0.1724, 0.0225, 0.2806]], "relaxed_in": "r²SCAN+rVV10", "starting_structure": "a measured one from the Crystallography Open Database"}, "values": {"refractive_index_at_long_wavelengths": 1.64, "electronic_permittivity": 2.7, "refractive_index_at_589_nm": 1.67, "refractive_index_at_589_nm_by_polarisation": {"at 42° from c": 1.6, "along b": 1.67, "at 37° from a": 1.73}, "birefringence_at_long_wavelengths": 0.113, "birefringence_at_589_nm": 0.126, "abbe_number": 38, "onset_of_direct_absorption_at_1_per_μm_eV": 5.14, "onset_above_band_gap_eV": 0.04, "onset_of_direct_absorption_at_10_per_μm_eV": 5.27, "direct_absorption_at_589_nm_per_μm": 0, "efficiency_of_an_ideal_solar_cell_0.5_μm_thick_by_direct_absorption_percent": 0.0}, "ground_state": {"method": "r²SCAN+rVV10", "program": "dft", "energy_above_hull_meV_per_atom": 131, "magnetic_order": "none"}, "notes_on_the_results": {"notes": ["Every transition is moved up by 0.99 eV, which makes the least direct gap 5.13 eV, as in HSE06. The band gap in HSE06 is 5.09 eV, and without phonons nothing is absorbed between the two.", "The transition across r²SCAN+rVV10's least direct gap, at Γ, is weak: its Kane energy 2|p|²/m is 0.12 eV, as a mean over polarisations. The first transition at that point whose mean Kane energy is 1 eV or more lies 1.19 eV higher.", "Some polarisation reaches 1 per μm at 5.13 eV, and at 5.23 eV all of them do, a spread of 0.10 eV. The first polarisation lies along b and the last nearly perpendicular to the bc plane, 90° apart.", "Up to 12 eV, the mean ε₂, smoothed by 0.1 eV, has peaks of 0.93 at 5.5 eV and 3.8 at 6.2 eV.", "The remaining notes are on the crystal's structure and ground state.", "Its volume ends 7% smaller than in the measured structure from which it began. The calculation leaves out thermal and zero-point expansion."]}, "run_times": {"this_property": ["HSE06 single point with band energies (80 atoms, 12 k-points, bands at 5 k-points): 42 s on 32 vCPUs (Intel Xeon).", "r²SCAN+rVV10 single point with independent-particle optics (80 atoms, 30 k-points, 269 bands, k·p interpolation between the k-points): 63 s on 16 vCPUs (Intel Xeon).", "r²SCAN+rVV10 single point with independent-particle optics (80 atoms, 30 k-points, 1 k-point for the optics, 114 empty bands): 89 s on 16 vCPUs (Intel Xeon).", "Together these used 63 vCPU-minutes."]}}